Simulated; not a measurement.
{"title": "Electromigration barriers: the Ti vacancy on reconstructed TiSi2(100)", "crystal": {"formula": "TiSi2", "structure": "C54", "space group": "Fddd (70)", "r²SCAN conventional cell's edges in Å, and its angles": [4.779, 8.228, 8.522, 90.0, 90.0, 90.0]}, "face": "A bare cut that is reconstructed in two of its own cells, with periods of 11.8 and 5.9 Å, at 88° and 0° to [0-11]. That is the lowest such form that was found, 0.06 J/m² under the relaxed ideal cut in r²SCAN, without spin. The learned potentials PET-MAD and PET-OMat, and our earlier runs of defects on this face, proposed such forms, and DFT relaxed the likely ones. A wider reconstruction, or another cut or composition, may be lower still. It has Si and Ti outermost.", "method": "Plane-wave PAW DFT, in a periodic slab of 144 atoms, 8.6 Å thick, with its lowest layers held, about 15 Å of vacuum and a dipole correction, at the perfect crystal's lattice at 0 K, with no spin–orbit coupling or zero-point energy. The learned potential PET-MAD proposed the starting structures, and gives none of the values. Structures and vibrations are r²SCAN's, without spin, with 0.25 eV of Gaussian smearing and k-points about 0.23 Å⁻¹ apart. Energies are single points on an interpolated mesh that is twice as fine, extrapolated from 0.15 eV of smearing to none, each with a search for lower electronic and magnetic states at 0.35 Å⁻¹. PBEsol and RPBE take those structures, scaled to their own volumes of the crystal. The smooth cutoff's middle is 360 eV in r²SCAN and 360 eV in the others. In our usual cell, of 96 sites, the defect came too near its own image, so the whole search was repeated in this wider one. The runs below include every cell's, and our tests of size began from the usual cells. The chemical potentials come from a bulk cell of 96 sites. The vibrations of form 2 and the saddle of hop 4 were run separately, in 26 minutes on an H100, and aren't among its listed runs.", "lab_check": "This method missed its lab check. The main method differed from 11 measured barriers of a metal's own adatom, on faces of Al, Cu, Ir, Rh and W, by 22% on average (9 too high), and gave no value for 1 more. Our limit for passing is 20%. Vacancies, formation energies and compounds' faces are unchecked.", "our_tests": "In r²SCAN, on pure metals, larger slabs moved 47 defects' easiest barriers on average by 5% of their mean size (0.29 eV at most, and 8 by over 10%), their formation energies by 10% (0.22 eV, and 22), and 39 activation energies by 4% (0.28 eV, and 7). Denser k-points moved barriers and activation energies by under 1% on average, and δD's prefactor by up to twofold. Compounds' faces weren't tested so. A search can miss a lower form or route. ", "about": "As this defect travels it carries 1 Ti atom the other way. A migration barrier is the highest saddle of the lowest route found on which the defect advances without end, over the lowest form that has the same atoms, which needn't lie on that route. How much it carries depends on its number too, so the activation energy adds its formation energy, with atoms taken from or given to the bulk. That is an effective energy at 300 °C, with the chemical potentials that the bulk's single defects set at the exact composition. δD is its number per area in equilibrium, with its vibrations' entropy, times its diffusion coefficient and an atom's volume, on a terrace with no steps or thermal expansion. Neither δD nor the activation energy is given where it forms for under 0.15 eV in this slab, since a face with so cheap a defect wouldn't stay in this form. Rates are from classical harmonic transition-state theory, with the forms in equilibrium with each other, and are poor for barriers under about 0.15 eV. All methods use r²SCAN's vibrations of all the free atoms, in which any mode under 0.8 THz counts as that, but for a saddle's unstable one. Diffusion is that of a walk on the listed hops. A hop with no prefactor of its own takes that of r²SCAN's limiting one, and a form with no vibrations of its own takes the entropy of r²SCAN's lowest. The walk's count of parallel paths can be threefold off. The temperatures stand for a working chip, an accelerated test and the hottest step in making its wiring, at zero pressure. The current's force isn't calculated here. Lengths are in Å, volumes in Å³, charges in e and moments in μB. Bader charges are rough, and are left out where the program found their basins unstable. In r²SCAN the Ti vacancy on (100) rests at 0 K as Si vacancy and Si on Ti's site, which is 0.88 eV lower, and its barrier counts from there.", "search": {"about": "The potential tried hops of near atoms of either element into an empty site, and of two in a chain where one alone fell back. The defect had to stay within about 5 Å across, with at most three further misplaced atoms or empty sites, and no deeper than 1.6 Å, not counting any rise of the reconstruction. That width left out its displaced neighbours. It sought no saddle over 7 eV. r²SCAN screened the likely hops by single points, and refined the lowest routes by climbing-image elastic bands.", "on the potential": {"forms": 241, "elastic bands": 846}, "in r²SCAN": {"single points": 68, "relaxations": 13, "elastic bands": 7}}, "effective formation energy of its lowest form, eV": {"r²SCAN": -0.52, "PBEsol": -0.76, "RPBE": -0.61, "spread": "0.24 eV, or 38% of their mean size"}, "supercell": [[11.4295, -11.8382, 0.0], [12.0536, 5.9191, 0.0], [0.0, 0.0, 23.0]], "top layers of the clean face, in r²SCAN": {"Si": {"mean Bader charge": -0.56, "mean moment": 0.0}, "Ti": {"mean Bader charge": 1.25, "mean moment": 0.0}}, "forms, with energies over each method's lowest": [{"form": 1, "energy, eV": {"r²SCAN": 0.0, "PBEsol": 0.05, "RPBE": 0.0}, "in r²SCAN": {"parts": [{"part": "Si vacancy", "site's depth under the top": 0.7, "neighbours": {"Si": "1 at 2.11, 1 at 2.16, 1 at 2.43, 1 at 2.56", "Ti": "1 at 2.97"}, "neighbours in the perfect cell": {"Si": "1 at 2.33, 1 at 2.46, 1 at 2.53", "Ti": "1 at 2.58, 1 at 2.84"}, "neighbours' mean Bader charges": {"Si": -0.52, "Ti": 1.26}}, {"part": "Si on Ti's site", "site's depth under the top": 1.1, "neighbours": {"Si": "2 at 2.55, 1 at 2.59, 1 at 2.63, 1 at 2.90", "Ti": "1 at 2.56, 1 at 2.57, 1 at 2.74"}, "Bader charge": -0.44}], "the parts' distances from each other, from an antisite's lattice site": [2.58], "other atoms far off any site, with that distance": [["Si", 1.75], ["Si", 1.19]], "structure": {"elements, in order": "Si36Ti18Si60Ti29", "positions": [[2.0328, 0.9618, 6.5], [7.9556, 0.9618, 6.5], [15.5275, -6.8809, 6.5], [21.4503, -6.8809, 6.5], [15.4235, -9.8404, 7.6947], [9.9168, 1.9978, 7.6947], [13.5663, -7.9169, 7.6947], [8.0596, 3.9213, 7.6947], [16.5277, -7.9169, 8.8893], [11.021, 3.9213, 8.8893], [12.4621, -9.8404, 8.8893], [6.9554, 1.9978, 8.8893], [13.6703, -4.9573, 6.5], [19.5931, -4.9573, 6.5], [15.7355, -0.9618, 6.5], [9.6047, -6.8809, 6.5], [15.6315, -3.9213, 7.6947], [9.5007, -9.8404, 7.6947], [13.7743, -1.9978, 7.6947], [7.6435, -7.9169, 7.6947], [16.7357, -1.9978, 8.8893], [10.6049, -7.9169, 8.8893], [12.6701, -3.9213, 8.8893], [18.5929, -3.9213, 8.8893], [13.8783, 0.9618, 6.5], [7.7476, -4.9573, 6.5], [3.89, -0.9618, 6.5], [9.8128, -0.9618, 6.5], [3.786, -3.9213, 7.6947], [9.7088, -3.9213, 7.6947], [1.9288, -1.9978, 7.6947], [7.8516, -1.9978, 7.6947], [4.8902, -1.9978, 8.8893], [10.813, -1.9978, 8.8893], [12.8781, 1.9978, 8.8893], [6.7474, -3.9213, 8.8893], [11.5335, -8.8786, 6.5], [6.0268, 2.9596, 6.5], [0.0, 0.0, 7.6947], [5.9228, 0.0, 7.6947], [2.9614, 0.0, 8.8893], [8.8842, 0.0, 8.8893], [11.7415, -2.9595, 6.5], [17.6643, -2.9595, 6.5], [11.6375, -5.9191, 7.6947], [17.5603, -5.9191, 7.6947], [14.5989, -5.9191, 8.8893], [20.5217, -5.9191, 8.8893], [11.9495, 2.9596, 6.5], [5.8188, -2.9595, 6.5], [11.8455, 0.0, 7.6947], [5.7148, -5.9191, 7.6947], [14.8069, 0.0, 8.8893], [8.6762, -5.9191, 8.8893], [12.5758, -6.8705, 10.0828], [18.4465, -6.887, 10.0374], [5.011, 0.9865, 10.0862], [10.9305, 0.9532, 10.083], [2.0541, 0.9533, 11.3133], [7.9781, 0.915, 11.2799], [15.5179, -6.868, 11.3216], [10.1428, 5.005, 11.1991], [15.3551, -9.806, 12.5042], [9.9536, 1.8609, 12.5842], [13.4721, -7.9167, 12.6071], [19.6, -7.6681, 12.2078], [16.4226, -7.9273, 13.7797], [11.0494, 0.2611, 14.9731], [12.5335, -10.6169, 14.5612], [7.4463, 1.9302, 13.6399], [12.818, -6.9121, 14.9766], [18.7375, -7.65, 14.4269], [4.9819, 1.3909, 14.773], [10.7381, 4.0879, 13.552], [12.7857, -0.9576, 10.0785], [18.666, -0.9561, 10.0242], [16.6441, -4.9544, 10.0925], [22.5557, -4.9214, 10.0222], [13.6805, -4.9856, 11.3363], [19.5608, -4.9458, 11.2582], [15.6974, -0.9343, 11.2808], [9.7009, -6.9761, 11.3616], [15.5158, -3.8157, 12.4735], [9.5308, -9.8441, 12.3271], [13.7094, -1.9861, 12.5855], [7.624, -7.7712, 12.3264], [16.8073, -1.9965, 13.761], [8.5656, -8.7576, 14.3987], [12.8199, -4.5745, 14.5026], [18.6609, -3.8252, 13.5772], [13.062, -0.8664, 14.878], [6.376, -6.2043, 14.9459], [16.6029, -4.4078, 14.634], [22.5338, -5.8054, 15.1538], [0.9217, -0.9761, 10.0938], [6.8258, -0.9633, 10.0482], [4.7961, -4.9533, 10.0568], [10.6995, -4.9883, 10.0753], [13.8904, 0.9481, 11.3205], [7.7691, -4.9632, 11.2734], [3.8971, -0.9402, 11.2744], [9.8715, -1.0588, 11.3201], [3.7526, -3.8864, 12.4542], [9.7551, -3.9641, 12.3796], [14.0404, 3.9282, 12.4711], [7.835, -1.9197, 12.3471], [4.846, -2.0294, 13.6254], [8.7704, -2.8934, 14.4113], [12.9472, 1.5359, 14.0749], [6.8474, -3.9367, 13.6319], [0.9423, -1.2422, 14.7677], [6.8369, 0.0927, 15.1113], [4.8509, -4.4303, 14.9174], [10.7943, -5.7372, 15.0979], [14.4876, -8.8606, 10.091], [9.012, 2.9495, 10.1175], [11.5735, -8.8971, 11.225], [6.0609, 2.9516, 11.4021], [11.4355, -11.7546, 12.4895], [5.9191, 0.0604, 12.5103], [3.0859, -0.0537, 13.7144], [8.9375, -0.179, 13.7291], [14.3676, -8.9259, 14.8166], [14.6973, -2.9536, 10.0843], [8.5623, -8.8739, 10.0568], [11.7716, -2.9934, 11.2396], [17.6462, -2.9224, 11.3249], [11.6448, -5.881, 12.5431], [17.5503, -5.8937, 12.5649], [14.7848, -5.922, 13.7161], [20.4842, -5.8137, 13.712], [14.6214, -2.8604, 14.8085], [11.1201, -8.5633, 13.9814], [2.8498, -2.9566, 10.0647], [8.7813, -2.9688, 10.0566], [11.9382, 2.9332, 11.3785], [5.8262, -2.9605, 11.3256], [11.847, -0.0432, 12.4585], [5.7014, -5.8757, 12.4134], [15.0638, 0.0092, 13.7073], [8.6972, -5.9652, 13.7257], [2.8165, -2.9652, 14.7536], [11.3229, -2.5955, 14.0405]]}}}, {"form": 2, "energy, eV": {"r²SCAN": 0.01, "PBEsol": 0.0, "RPBE": 0.0}, "in r²SCAN": {"parts": [{"part": "Si vacancy", "site's depth under the top": 0.7}, {"part": "Si on Ti's site", "site's depth under the top": 1.1}], "the parts' distances from each other, from an antisite's lattice site": [2.58], "other atoms far off any site, with that distance": [["Si", 1.72], ["Si", 1.69], ["Si", 1.13], ["Si", 0.69]], "its vibrations' entropy over form 1's, in k": -0.3, "its share of these defects at 300 °C": 0.37}}, {"form": 3, "energy, eV": {"r²SCAN": 0.16, "PBEsol": 0.2, "RPBE": 0.19}, "in r²SCAN": {"parts": [{"part": "Si vacancy", "site's depth under the top": 0.1}, {"part": "Si on Ti's site", "site's depth under the top": 1.1}], "the parts' distances from each other, from an antisite's lattice site": [5.37], "other atoms far off any site, with that distance": [["Si", 0.64]]}}, {"form": 4, "energy, eV": {"r²SCAN": 0.88, "PBEsol": 0.96, "RPBE": 0.83}, "in r²SCAN": {"parts": [{"part": "Ti vacancy", "site's depth under the top": 0.3}]}}, {"form": 5, "energy, eV": {"r²SCAN": 1.15, "PBEsol": 1.0, "RPBE": 1.0}, "in r²SCAN": {"parts": [{"part": "Ti vacancy", "site's depth under the top": 0.3}], "other atoms far off any site, with that distance": [["Si", 1.49], ["Si", 0.87], ["Si", 0.73], ["Ti", 0.72]]}}, {"form": 6, "energy, eV": {"r²SCAN": 1.17, "PBEsol": 1.24, "RPBE": 1.12}, "in r²SCAN": {"parts": [{"part": "Ti vacancy", "site's depth under the top": 0.3}], "other atoms far off any site, with that distance": [["Si", 1.38], ["Si", 1.0], ["Si", 0.82], ["Si", 0.73], ["Si", 0.6]]}}, {"form": 7, "energy, eV": {"r²SCAN": 1.73, "PBEsol": 1.85, "RPBE": 1.61}, "in r²SCAN": {"parts": [{"part": "Ti vacancy", "site's depth under the top": 1.3}]}}, {"form": 8, "energy, eV": {"r²SCAN": 1.94, "PBEsol": 1.99, "RPBE": 1.82}, "in r²SCAN": {"parts": [{"part": "Ti vacancy", "site's depth under the top": 1.3}], "other atoms far off any site, with that distance": [["Si", 1.06]]}}], "hops, with energies likewise": [{"hop": 1, "from form": 5, "to form": 4, "moves": ["Si goes 1.33 Å, from off the sites to Si's site"], "saddle, eV": {"r²SCAN": 1.18, "PBEsol": 1.04, "RPBE": 1.05}}, {"hop": 2, "from form": 4, "to form": 6, "moves": ["Si goes 1.67 Å, from Si's site to off the sites", "Si goes 1.6 Å, from Si's site to off the sites"], "saddle, eV": {"r²SCAN": 1.22, "PBEsol": 1.19, "RPBE": 1.13}}, {"hop": 3, "from form": 8, "to form": 7, "moves": ["Si goes 1.02 Å, from off the sites to Si's site"], "saddle, eV": {"r²SCAN": 1.97, "PBEsol": 2.0, "RPBE": 1.83}}, {"hop": 4, "from form": 6, "to form": 7, "moves": ["Ti goes 3.15 Å, from Ti's site to Ti's site", "Si goes 1.83 Å, from off the sites to Si's site", "Si goes 1.41 Å, from off the sites to Si's site", "Si goes 1.17 Å"], "saddle, eV": {"r²SCAN": 2.75, "PBEsol": 2.97, "RPBE": 2.64}, "r²SCAN Vineyard prefactor from form 1, THz": 10000.0}, {"hop": 5, "from form": 8, "to form": 5, "moves": ["Ti goes 3.24 Å, from Ti's site to Ti's site", "Si swings aside and back", "Si swings aside and back", "Si swings aside and back", "Si goes 0.7 Å"], "saddle, eV": {"r²SCAN": 3.0, "PBEsol": 2.89, "RPBE": 2.76}, "r²SCAN Vineyard prefactor from form 1, THz": 1100.0}], "directions": {"along [0-11]": {"the hops in one period of r²SCAN's route, each in some orientation and sense": [5, 1, 2, 4, 3], "limiting hop": {"r²SCAN": 5, "PBEsol": 4, "RPBE": 5}, "migration barrier, eV": {"r²SCAN": 3.0, "PBEsol": 2.97, "RPBE": 2.76, "spread": "0.24 eV, or 8% of their mean size"}, "form 1 isn't on this route, whose barrier from its own lowest form is, in eV": {"r²SCAN": 2.13, "PBEsol": 2.01, "RPBE": 1.94}, "rates": {"r²SCAN unstable mode, i THz": 1.9, "r²SCAN Vineyard prefactor from form 1, in the fixed cell, THz": 1100.0, "prefactor in a method with another limiting hop or lowest form, from r²SCAN's vibrations of those, as used, THz": {"PBEsol": 13000.0}, "log10 of the passages over one such saddle each way, per second, over the number of defects in the lowest form": {"100 °C": {"r²SCAN": -25.5, "RPBE": -22.3}, "300 °C": {"r²SCAN": -11.4, "RPBE": -9.3}, "400 °C": {"r²SCAN": -7.4, "RPBE": -5.6}}}, "log10 of the defect's own diffusion coefficient at 300 °C, in cm²/s": {"r²SCAN": -26.0}, "doubts": ["Some of these results are doubtful; see the notes after them."], "limiting saddle, in r²SCAN": {"moving atoms": [{"element": "Ti", "off the straight line": 0.81, "neighbours": {"Si": "1 at 2.40, 1 at 2.41, 1 at 2.62, 1 at 2.68, 2 at 2.71", "Ti": "1 at 3.08"}, "Bader charge": 1.24}, {"element": "Si", "off the straight line": 0.82, "neighbours": {"Ti": "1 at 2.40, 1 at 2.41, 1 at 2.67, 1 at 2.77", "Si": "1 at 2.57, 1 at 2.60, 1 at 2.67, 1 at 2.96"}, "Bader charge": -0.69}, {"element": "Si", "off the straight line": 0.72, "neighbours": {"Si": "1 at 2.40, 1 at 2.60, 1 at 2.67, 1 at 2.86", "Ti": "1 at 2.50, 1 at 2.57"}, "Bader charge": -0.38}, {"element": "Si", "off the straight line": 1.34, "neighbours": {"Si": "1 at 2.38, 1 at 2.40, 1 at 2.50", "Ti": "1 at 2.87, 1 at 3.01"}, "Bader charge": -0.18}, {"element": "Si", "off the straight line": 0.73, "neighbours": {"Si": "1 at 2.45, 1 at 2.48, 1 at 2.50, 1 at 2.86, 1 at 3.05", "Ti": "1 at 2.69, 1 at 2.76"}, "Bader charge": -0.28}], "structure": {"elements, in order": "Si36Ti18Si60Ti29", "positions": [[2.0328, 0.9618, 6.5], [7.9556, 0.9618, 6.5], [15.5275, -6.8809, 6.5], [21.4503, -6.8809, 6.5], [15.4235, -9.8404, 7.6947], [9.9168, 1.9978, 7.6947], [13.5663, -7.9169, 7.6947], [8.0596, 3.9213, 7.6947], [16.5277, -7.9169, 8.8893], [11.021, 3.9213, 8.8893], [12.4621, -9.8404, 8.8893], [6.9554, 1.9978, 8.8893], [13.6703, -4.9573, 6.5], [19.5931, -4.9573, 6.5], [15.7355, -0.9618, 6.5], [9.6047, -6.8809, 6.5], [15.6315, -3.9213, 7.6947], [9.5007, -9.8404, 7.6947], [13.7743, -1.9978, 7.6947], [7.6435, -7.9169, 7.6947], [16.7357, -1.9978, 8.8893], [10.6049, -7.9169, 8.8893], [12.6701, -3.9213, 8.8893], [18.5929, -3.9213, 8.8893], [13.8783, 0.9618, 6.5], [7.7476, -4.9573, 6.5], [3.89, -0.9618, 6.5], [9.8128, -0.9618, 6.5], [3.786, -3.9213, 7.6947], [9.7088, -3.9213, 7.6947], [1.9288, -1.9978, 7.6947], [7.8516, -1.9978, 7.6947], [4.8902, -1.9978, 8.8893], [10.813, -1.9978, 8.8893], [12.8781, 1.9978, 8.8893], [6.7474, -3.9213, 8.8893], [11.5335, -8.8786, 6.5], [6.0268, 2.9596, 6.5], [0.0, 0.0, 7.6947], [5.9228, 0.0, 7.6947], [2.9614, 0.0, 8.8893], [8.8842, 0.0, 8.8893], [11.7415, -2.9595, 6.5], [17.6643, -2.9595, 6.5], [11.6375, -5.9191, 7.6947], [17.5603, -5.9191, 7.6947], [14.5989, -5.9191, 8.8893], [20.5217, -5.9191, 8.8893], [11.9495, 2.9596, 6.5], [5.8188, -2.9595, 6.5], [11.8455, 0.0, 7.6947], [5.7148, -5.9191, 7.6947], [14.8069, 0.0, 8.8893], [8.6762, -5.9191, 8.8893], [12.5552, -6.8823, 10.0931], [18.4806, -6.8828, 10.0359], [5.0564, 0.9348, 9.9857], [10.9109, 0.9259, 10.0664], [1.9304, 0.9209, 11.2128], [8.0097, 0.9892, 11.2625], [15.5305, -6.8912, 11.2661], [10.1423, 4.8307, 11.4172], [15.597, -10.1969, 12.1698], [9.9832, 1.9359, 12.3882], [13.4963, -7.7896, 12.4738], [19.4711, -7.8665, 12.3508], [16.2419, -8.2536, 13.5185], [11.0041, 0.1647, 15.0684], [11.517, -9.3927, 13.9754], [6.9052, 2.0296, 13.6608], [12.4963, -7.0195, 14.7005], [18.3817, -5.9972, 15.1007], [4.7749, 1.228, 14.6823], [9.739, 7.8984, 14.8627], [12.7909, -0.9553, 10.0797], [18.6536, -0.9507, 10.0391], [16.6538, -4.9669, 10.0774], [22.5662, -4.9701, 10.1039], [13.6799, -4.9645, 11.3099], [19.6065, -5.0221, 11.3096], [15.7398, -0.9237, 11.2839], [9.7021, -6.8531, 11.3268], [15.5895, -4.0244, 12.476], [9.492, -9.9267, 12.4941], [13.7112, -2.0235, 12.6436], [7.6674, -7.6142, 12.3468], [16.6322, -2.1196, 13.4184], [7.2869, -7.6678, 14.7648], [12.9166, -4.5202, 14.3461], [18.7555, -3.9237, 13.7171], [13.0185, -1.0148, 14.9665], [5.0151, -6.9476, 15.5087], [16.6524, -4.5567, 14.9082], [20.4178, -8.8394, 14.3917], [0.9179, -0.9887, 10.0681], [6.8238, -0.9663, 10.0027], [4.7981, -4.9383, 10.081], [10.6965, -4.9345, 10.0549], [13.9184, 0.9255, 11.3627], [7.7026, -4.9233, 11.2391], [3.9149, -0.9722, 11.3068], [9.9148, -1.0562, 11.3379], [3.7538, -3.8564, 12.5488], [9.7138, -3.8194, 12.2781], [13.9217, 3.8564, 12.5663], [7.8388, -1.8391, 12.2653], [4.9184, -1.9088, 13.7329], [8.6665, -2.732, 14.3601], [13.0466, 1.3201, 14.4485], [6.6189, -3.7058, 13.7042], [1.4668, -0.7585, 14.5398], [6.5214, -0.3462, 14.887], [4.7941, -4.6313, 14.9987], [10.7529, -5.3192, 15.0161], [14.4858, -8.8952, 10.0909], [9.0068, 2.9674, 10.0613], [11.5339, -8.8889, 11.3505], [6.0473, 2.9595, 11.2709], [11.4375, -11.7927, 12.5992], [6.0138, 0.0003, 12.3455], [-0.4147, -2.5673, 13.9354], [8.8647, -0.0448, 13.7368], [13.7917, -10.1649, 13.7501], [14.6969, -2.9556, 10.0948], [8.5743, -8.8732, 10.1481], [11.8008, -2.9742, 11.2443], [17.7356, -3.0097, 11.3448], [11.6222, -5.7624, 12.4808], [17.5439, -5.9678, 12.5118], [14.7686, -6.0654, 13.7805], [20.4988, -6.0708, 13.7376], [14.7766, -2.879, 14.8706], [9.9489, -7.5783, 14.0319], [2.843, -2.9315, 10.1301], [8.7641, -2.9381, 10.0308], [11.9871, 2.9032, 11.2285], [5.7908, -2.9226, 11.3262], [11.8631, -0.0096, 12.5287], [5.7134, -5.8631, 12.5845], [15.0333, -0.0499, 13.7327], [8.5231, -5.51, 13.7314], [2.8247, -2.9255, 14.8455], [11.2148, -2.7132, 14.099]]}}, "notes_on_the_results": {"doubts": ["Hop 4's Vineyard prefactor from form 2 is 13000 THz, about a hundredfold or more from our hops' median. We haven't tested whether the harmonic approximation holds there, so the rates or diffusion that rest on it, in PBEsol, may be far off."]}}, "across [0-11]": "The search found no route that advances without end."}, "in a cell of 96 sites, which isn't used": {"effective formation energy, eV": {"r²SCAN": -0.55, "PBEsol": -0.79, "RPBE": -0.63}, "migration barrier, eV": {"along [0-11]": {"r²SCAN": 3.03, "PBEsol": 3.15, "RPBE": 2.81}}}, "for reference, copper's vacancy on (111), calculated alike": {"migration barrier, eV": {"r²SCAN": 0.74, "PBEsol": 0.75, "RPBE": 0.63}, "activation energy, with its formation, eV": {"r²SCAN": 1.61, "PBEsol": 1.68, "RPBE": 1.35}}, "doubts": ["Some of these results are doubtful; see the notes after them."], "notes_on_the_results": {"doubts": ["The potential's search left paths untried or unsettled that might be lower.", "On the potential it also had a lower form that was too wide, deep or tangled to be followed.", "Its lowest form, or one on its route, disturbs atoms half a cell apart, and so feels its own image. A larger cell could change its energies by more than in our tests. ", "A repeat in a wider cell, of 192 sites, isn't used, since it lacks a barrier, in some direction or method, that this one has.", "The search found other magnetic states, lower by up to 0.02 eV in r²SCAN. Their energies are used, but their structures weren't relaxed again. r²SCAN tends to overstate metals' magnetism.", "In r²SCAN the Si adatom on (100) forms for under 0.15 eV, so in equilibrium this face wouldn't stay in this form.", "In r²SCAN the Si vacancy on (100) forms for under 0.15 eV, so in equilibrium this face wouldn't stay in this form.", "In r²SCAN the Ti vacancy on (100) forms for under 0.15 eV, so in equilibrium this face wouldn't stay in this form."]}, "run_times": ["r²SCAN relaxation of the crystal, and its stresses in each functional, in the DFT code (6 atoms): 114 s on 16 vCPUs (AMD EPYC).", "r²SCAN relaxation of the clean face in the DFT code (48 atoms): 23 s on 16 vCPUs (AMD EPYC).", "r²SCAN relaxation, 29 runs (95 to 192 atoms): 9 to 19 s each on one H100.", "r²SCAN single point, with a search for lower electronic states, in the DFT code, 33 runs (95 to 192 atoms): 29 to 97 s each on one H100.", "PBEsol single point, with a search for lower electronic states, in the DFT code, 38 runs (95 to 192 atoms): 13 to 44 s each on one H100.", "RPBE single point, with a search for lower electronic states, in the DFT code, 38 runs (95 to 192 atoms): 13 to 35 s each on one H100.", "r²SCAN vibrations in the DFT code, 2 runs (96 to 144 atoms): 180 to 260 s each on one H100.", "search for forms and paths on a learned potential, 3 runs (95 to 191 atoms): 5,738 to 20,965 s each on 16 vCPUs (AMD EPYC, AMD EPYC 9755).", "r²SCAN single points on proposed structures in the DFT code, 24 runs (95 to 143 atoms): 9 to 17 s each on one H100.", "r²SCAN climbing-image elastic band in the DFT code, 16 runs (95 to 143 atoms): 20 to 94 s each on one H100.", "r²SCAN vibrations, for some of the atoms, in the DFT code, 20 runs (95 to 143 atoms): 79 to 140 s each on one H100.", "search for forms and paths on a learned potential (143 atoms): 11,164 s on 32 vCPUs (AMD EPYC 9755)."]}